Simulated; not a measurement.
{"formula": "Si3N4", "space_group": "P6_3/m", "property": "point defect", "of": {"defect": "H on N's site", "site": ["N", "2c", "1/3", "2/3", 0.25]}, "method": {"name": "HSE06 supercell at one k-point, with the atoms relaxed from where r²SCAN left them after a search in PBEsol, and corrected for its size, with r²SCAN's changes of energy in a larger supercell of 168 atoms", "program": "VASP 6.6.1, with our DFT code for the band gap and the permittivities, and pydefect 0.10.1 for the correction", "known_error": "This sort of defect wasn't checked systematically, but donors' levels deeper than 0.1 eV were 0.3 eV from measured ones on average, and anion vacancies' 0.5 eV; those tests had no larger supercell and no relaxation in the hybrid. This method failed a later check on impurities of many sorts, though it would have passed without the cases in Ge. It missed 11 of 52 measured levels, and we allowed at most a fifth. With each missed one put at a band edge, it was off by 17% of the gap on average, and a guess of mid-gap by 24%. That leaves out 54 more, which it hadn't settled or hadn't been run for. Of the 33 in hosts other than Ge it missed 2, and was off by 9%, against that guess's 24%."}, "notes": ["Only the nearest neighbours are listed, so longer bonds may be left out. An element's sites are numbered in the order in which the structure lists them.", "The remaining notes are on the crystal's structure and ground state.", "The gap in r²SCAN is typically 20 to 30% too narrow, by our tests."], "caution": "Some of these results are doubtful; see the notes after them.", "values": {"host_band_gap_eV": 5.77, "stable_charges": [2, 0, -2], "transition_levels": [{"charges": "+2/0", "above_valence_band_eV": 2.04, "below_conduction_band_eV": 3.73}, {"charges": "0/-2", "above_valence_band_eV": 4.4, "below_conduction_band_eV": 1.37}]}, "structure": {"cell": {"a": 7.606, "c": 2.906}, "sites": [["Si", "6h", 0.1755, 0.4061, 0.25], ["N", "2c", "1/3", "2/3", 0.25], ["N", "6h", 0.3303, 0.2991, 0.25]], "relaxed_in": "r²SCAN", "starting_structure": "a measured one from the Crystallography Open Database"}, "ground_state": {"method": "r²SCAN", "program": "our DFT code", "energy_above_hull_meV_per_atom": 0, "magnetic_order": "none"}, "notes_on_the_results": {"notes": ["Charges from +2 to −4 were calculated, in a supercell of 84 atoms whose images lie 9.6 Å apart. There, at one mean-value k-point, away from Γ, VASP relaxed 54 defect structures with PBEsol, and then, with r²SCAN, the best at each charge that the defect held. A relaxation stops, often at its first step in the second functional, once it is predicted to gain under 4 meV more in the first or 8 meV in the second, and that gain is counted. One that runs out of steps may have up to 50 meV left. The size correction (after Kumagai and Oba) uses a static permittivity of 7.7. Each of two sites of N had its own search through the charges. The numbers here are for the site N1, on which the defect costs least in r²SCAN, to within 0.05 eV, at a charge of 0.", "VASP then relaxed the perfect cell and seven of the defect's structures in HSE06, on the same lattice. The perfect cell's atoms hardly moved. The valence-band top is the perfect cell's highest level, moved by r²SCAN's step from its k-point to the true top, and the gap of 5.8 eV is HSE06's by our DFT code.", "With r²SCAN, VASP also relaxed the states that are stable or nearly so in a larger supercell, of 168 atoms whose images lie 13.2 Å apart, and corrected them likewise. That changed their energies by +0.04 eV at +2, +0.01 eV at +1, −0.03 eV at 0, +0.03 eV at −1, +0.05 eV at −2 and +0.06 eV at −3. HSE06 wasn't run in that cell, and its energies at those charges are given the same changes.", "As the Fermi level rises through the gap, the defect's charge goes from +2 to 0, then −2. (+2/0) lies 2.04 eV above the valence-band top and 3.73 eV below the conduction-band bottom. It takes more than one electron at once (negative U), and there the charge +1 lies 0.22 eV higher. (0/−2) lies 4.40 eV above the valence-band top and 1.37 eV below the conduction-band bottom. It takes more than one electron at once (negative U), and there the charge −1 lies 0.22 eV higher.", "Counting from the valence-band top, the study from r²SCAN's energies, in the same gap, has (+2/0) at 2.10 eV; (0/−2) at 4.45 eV.", "At a charge of +2, it has 2 Si at 1.76 Å, where N had 3 Si at 1.73 Å (of which 1 Si is now 2.70 Å away), and lies 0.3 Å off the site. At a charge of 0, it has 1 Si at 1.42 Å, where N had 3 Si at 1.73 Å (of which 2 Si are now 2.06 to 2.13 Å away), and lies 0.7 Å off the site. At a charge of −2, it has 2 Si at 1.58 to 1.68 Å, where N had 3 Si at 1.73 Å (of which 1 Si is now 2.47 Å away), and lies 1.3 Å off the site.", "At a charge of −4 it can rearrange, but the best such structure that was found misses being stable by 0.37 eV where it comes nearest: it has 2 Si at 1.53 to 1.80 Å, where N had 3 Si at 1.73 Å (of which 1 Si is now 2.36 Å away), and lies 1.4 Å off the site.", "The defect's own relaxation in HSE06 gained 0.00 eV at +2, 0.01 eV at +1, 0.00 eV at 0, 0.02 eV at −1, 0.01 eV at −2, 0.01 eV at −3 and 0.01 eV at −4.", "The following capture's numbers are only for information, and aren't settled, since one of its two states isn't counted as stable. At a charge of +2 the defect can capture an electron from the conduction-band bottom, which frees 3.50 eV. The atoms then move, by 3.4 amu^½ Å in mass-weighted distance, and give 1.11 eV to phonons, so the emission peaks at 2.39 eV. Of that relaxation, 0.22 eV is the correction for the cell's size, mostly for the ions' polarisation beyond it. The motion and its forces are only those within the cell. By the forces that set off that motion, the phonons' mean energy is 74 meV, and so the Huang–Rhys factor is 15. That makes the band 0.68 eV wide at half its height in the cold, and 0.72 eV at 300 K. The two states' parabolas cross 1.3 eV up, which is the classical barrier to capture without light. Any error in HSE06's gap passes into these energies. This capture is at the level (+2/+1), 2.27 eV above the valence-band top and 3.50 eV below the conduction-band bottom. That isn't among the levels above, since the state at a charge of +1 misses being stable by 0.22 eV where it comes nearest. In that state, with one unpaired electron and 64% of the atoms' spin on three Si and one N, it has 1 Si at 1.54 Å, where N had 3 Si at 1.73 Å (of which 2 Si are now 2.07 to 2.15 Å away), and lies 0.5 Å off the site.", "The levels on the other site are only for information, and are from r²SCAN's energies in the first supercell, counted from HSE06's valence-band top. On N2 it costs 0.05 eV more in mid-gap, and has (+2/0) at 2.08 eV; (0/−2) at 3.72 eV; (−2/−3) at 5.67 eV.", "HSE06 often makes so wide a gap too narrow, by a few tenths of an eV or, in the widest, by over 2 eV, so levels may lie further from one edge or both than is given, and one just inside the true gap may be missed.", "The functionals r²SCAN and HSE06 agree that this defect can turn positive (a donor level) or negative (an acceptor level), and that it is stable at a charge of +2, 0 and −2. A level counts here however deep it is, and needn't dope the crystal. Of the levels that can be compared, (+2/0) differs most: r²SCAN and HSE06 put it 36% and 35% of the way up their gaps, and differ by 1% of the gap. These results aren't independent: the hybrid starts from r²SCAN's structures and spins and tries no other charge, and r²SCAN takes HSE06's band edges. The defect wasn't calculated in DD-RSH-CAM."]}, "run_times": {"this_property": ["Our DFT code, r²SCAN single point (14 atoms, 72 k-points): 5 s on 4 vCPUs (AMD EPYC).", "Our DFT code, HSE06 single point with band energies (14 atoms, 63 k-points, bands at 6 k-points): 34 s on 16 vCPUs (AMD EPYC).", "Our DFT code, r²SCAN single point with band energies (14 atoms, 160 k-points, bands at 4 k-points): 6 s on 4 vCPUs (AMD EPYC).", "Our DFT code, r²SCAN DFPT Γ-point phonons, permittivity and Born charges with their ground state (14 atoms, 72 k-points, further k-points of its own for the field's response): 18 s on 16 vCPUs (AMD EPYC).", "pydefect, finite-size charge corrections, 68 runs: 2 to 4 s each on 4 vCPUs, summing to 2.9 min.", "Its runs, timed or not, include those on the perfect crystal, and the semilocal search for the defect's structures."]}}